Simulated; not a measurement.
{"formula": "NaMgAsTe3", "space_group": "P2_1/m", "property": "orbital make-up of the electronic states", "method": {"name": "r²SCAN+rVV10, with Löwdin's projections of the states", "program": "our DFT code", "known_error": "In our tests on 61 crystals, our DFT code and VASP agreed within 0.05 eV on a centre and 1 point on a share nine times in ten, but another choice of orbitals often changes a share by 10 to 60% of itself, and typically moves a centre by 0.1 eV, or by 0.3 for an early metal's d and 0.7 for a metal's p."}, "notes": ["Our DFT code projects the states on free atoms' orbitals, made orthogonal by Löwdin's method, and our own script averages over energy, so counts and shares are approximate.", "A shell's centre is the mean energy of the middle 80% of its filled states, over all its element's atoms, and its marks are the means around their 10% and 90% points. Its count includes its share of the bonds, so a formally empty shell has one too.", "Energies are from the valence-band top, and states are counted down to −17 eV. A shell may have gaps between its marks, so its centre is a mean and needn't be a level. Weight in a distant band can pull a mark far out, and the centre too.", "The shares of the highest filled and the lowest empty state are means over any states that are degenerate with them. Those within 0.3 eV can differ, since a flatter band nearby can outweigh that state.", "The rest of the states lies in shells that aren't named, such as most elements' outer s, or in no orbital, as between the atoms. Most metals' empty p shells aren't projected on, so their neighbours' counts and shares take in part of that weight.", "These states are calculated without spin–orbit coupling, which would split Te 5p.", "The remaining notes are on the crystal's structure and ground state.", "Without spin–orbit coupling, a narrow gap in r²SCAN+rVV10 of a compound of Sb, Te, Hg or Tl can be too wide as well as too narrow."], "caution": "The crystal's structure or ground state is in some doubt; see the notes after the results.", "values": {"filled_shells": {"As 4s": {"electrons_per_atom": 1.9, "centre_eV": -10.2, "lower_mark_eV": -12.9, "upper_mark_eV": -2.9}, "As 4p": {"electrons_per_atom": 2.9, "centre_eV": -3.54, "lower_mark_eV": -8.3, "upper_mark_eV": -1.7}, "Te 5s": {"electrons_per_atom": 1.9, "centre_eV": -10.41, "lower_mark_eV": -11.9, "upper_mark_eV": -7.7}, "Te 5p": {"electrons_per_atom": 4.7, "centre_eV": -1.91, "lower_mark_eV": -4.0, "upper_mark_eV": -0.5}}, "shares_within_0.3_eV_of_the_valence_band_top_percent": {"Te 5p": 87, "As 4s": 7, "As 4p": 3, "the rest": 2}, "shares_within_0.3_eV_of_the_conduction_band_bottom_percent": {"As 4p": 51, "Te 5p": 35, "Te 5s": 8, "the rest": 6}, "shares_of_the_highest_filled_state_percent": {"Te 5p": 86, "As 4s": 10, "As 4p": 2, "the rest": 2}, "shares_of_the_lowest_empty_state_percent": {"As 4p": 55, "Te 5p": 27, "Te 5s": 11, "the rest": 7}}, "structure": {"cell": {"a": 8.126, "b": 4.281, "c": 10.54, "beta": 101.04}, "sites": [["Na", "2e", 0.1313, 0.25, 0.1565], ["Mg", "2e", 0.8394, 0.25, 0.4256], ["As", "2e", 0.4315, 0.25, 0.8324], ["Te", "2e", 0.0138, 0.25, 0.6813], ["Te", "2e", 0.4943, 0.25, 0.3298], ["Te", "2e", 0.7103, 0.25, 1.0086]], "relaxed_in": "r²SCAN+rVV10", "starting_structure": "a calculated one from the Alexandria database"}, "ground_state": {"method": "r²SCAN+rVV10", "program": "our DFT code", "energy_above_hull_meV_per_atom": 57, "magnetic_order": "none"}, "notes_on_the_results": {"notes": ["The remaining notes are on the crystal's structure and ground state.", "The crystal's relaxation moved far from the starting structure."]}, "run_times": {"this_property": ["Our DFT code, r²SCAN+rVV10 single point with density of states (12 atoms, 72 k-points, 546-point k-mesh for the density of states): 51 s on 16 vCPUs (Intel Xeon)."]}}